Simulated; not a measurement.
{"formula": "CsYCu2Sb2", "space_group": "P-3m1", "property": "band gap", "method": {"name": "HSE06, without phonons or spin–orbit coupling, but for the values that name the coupling", "program": "dft", "known_error": "In our tests HSE06 closed several narrow gaps, of up to 0.3 eV, and an optical one of 0.75 eV. A zero can also be false where the real crystal has a lower symmetry."}, "values": {"band_gap_eV": 0.0, "band_gap_with_spin_orbit_eV": 0.0}, "structure": {"cell": {"a": 4.422, "c": 9.708}, "sites": [["Cs", "1a", 0, 0, 0], ["Y", "1b", 0, 0, 0.5], ["Cu", "2d", "1/3", "2/3", 0.3256], ["Sb", "2d", "1/3", "2/3", 0.7002]], "relaxed_in": "r²SCAN+rVV10", "starting_structure": "a calculated one from the Alexandria database"}, "ground_state": {"method": "r²SCAN+rVV10", "program": "dft", "energy_above_hull_meV_per_atom": 16, "band_gap_eV": 0.0, "band_gap_with_spin_orbit_eV": 0.0, "magnetic_order": "none"}, "notes_on_the_results": {"notes": ["When HSE06 is made self-consistent with spin–orbit coupling, there is still no gap."]}, "run_times": {"this_property": ["HSE06 single point with band energies (6 atoms, 108 k-points, bands at 2 k-points): 28 s on 16 vCPUs (Intel Xeon).", "r²SCAN+SOC single point with band energies (6 atoms, 243 k-points, with a search for the band edges over many further k-points): 13 s on 16 vCPUs (Intel Xeon).", "HSE06+SOC single point (6 atoms, 108 k-points): 2.1 min on 16 vCPUs (Intel Xeon).", "r²SCAN single point, 2 runs (6 atoms): 9 s (75 k-points) and 15 s (605 k-points) on 4 vCPUs (Intel Xeon).", "r²SCAN single point with band energies (6 atoms, 300 k-points, bands at 191 k-points): 32 s on 4 vCPUs (Intel Xeon).", "Together these used 49 vCPU-minutes."]}}